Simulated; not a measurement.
{"material": "amorphous SiO₂/largely crystalline HfO₂ with an oxide layer of 50% Ac and 50% Hg", "family": "dipole layers between amorphous silica and largely crystalline hafnia", "design": {"dopant": "Hg", "codopant": "Ac", "share": 50}, "added_cations_1e14_per_cm2": {"Ac": 3.63, "Hg": 3.63}, "method": "Learned potentials made this structure. NEP89 quenched the two films, and PET-MAD relaxed them, and then, with every mass set to 25 u, melted the middle of the stack at 5000 K, held it at 3200 K for 4.5 ps, cooled it to 1400 K in 9 ps and then to 100 K, and relaxed it. r²SCAN at 500 eV (PAW, Γ point, dipole correction) then relaxed it for up to 12 steps, towards 0.12 eV/Å. Atoms tagged 0 stayed where the potentials put them, and those tagged 2 moved as one body. The undoped stacks' and crystalline oxides' values were calculated beforehand in the DFT code, with the same PAW files. A threshold shift is the vacuum step of a blank, which is the same stack with a layer of HfO₂, less this stack's.", "check_against_measurements": "This method missed its check: for six elements, differences between mean shifts were 0.32 V off, where 0.25 was allowed and predicting no change gives 0.44. That supports a large change's direction, and not its size. The other quantities are unchecked. No measured shift was compared for Ac. No measured shift was compared for Hg.", "limits": "There is no silicon channel, gate metal or fixed charge, and the layer was put at the interface by hand. The potentials have no explicit long-range electrostatics. PET-MAD's energies favour large dipoles more than r²SCAN's do, so it probably exaggerates differences between layers. The slab's free faces can set its gap. The melt's height is fixed by an assumed volume for each oxide, which the added thickness mostly repeats.", "note": "This is one small glass. Its step scatters from glass to glass by 0.6 to 1.2 V, depending on the layer, so only the mean of many is a prediction. A state's shares are as the DFT code divides it among the atoms, and another division would give other shares.", "zero_of_the_shifts": "The blank only adds HfO₂ to HfO₂, which should shift nothing, yet its vacuum step lies 0.26 ± 0.05 V from that of the stack with no layer, for an unknown cause. So the zero of these shifts is unsure by about that much, and those from the blank were mostly more negative than the measured ones.", "r2SCAN": {"vacuum_step_hafnia_less_silica_eV": 0.262, "slab_gap_eV": 1.741, "highest_filled_state_shares": {"O": 0.95, "Si": 0.0, "Hf": 0.04, "Ac": 0.01, "Hg": 0.0}, "lowest_empty_state_shares": {"O": 0.47, "Si": 0.03, "Hf": 0.01, "Ac": 0.01, "Hg": 0.48}, "threshold_shift_V": -1.906, "largest_force_left_eV_per_angstrom": 3.05, "dopants": {"Ac": {"effective_coordination_number": 5.93, "oxygen_bond_angstrom": 2.569, "share_of_its_oxygens_on_Si": 0.36, "share_of_its_oxygens_on_Hf": 0.8}, "Hg": {"effective_coordination_number": 2.3, "oxygen_bond_angstrom": 2.072, "share_of_its_oxygens_on_Si": 0.67, "share_of_its_oxygens_on_Hf": 0.44}}, "Si_O_Si_bridges": 40, "oxygens_on_one_Si": 15, "O_O_bonds": 0}, "structure_from_the_learned_potentials": {"cell_angstrom": [10.5, 10.5, 29.0], "elements": "O Si Si O O Si Si O O Si O O Si O O O O O Si O O O O O O O O O Si O O Si O O O Si Si O O O Si O O O Si O O Si O O Si Si Si O Si O O O O Si O O Si Si Si O Si Si O O O O O O Hf O Hf Hf O O O O Hf Hf O Hf O O O O O O Hf Hf O O Hf Hf O O Hf O O Hf Hf O O O O Hf Hf O O Hf O O Hf O O O O O Hf O O Hf O Hf O Hf O O O O Hf O O O Hf O O O O Hf Ac O O O Hg O Ac Hg Hg Ac O O O Ac Hg O O O", "tags": "011101000001011010001111010101010000000011110111101000111001010111011001112211222121221112221211221122122221111211211122121212111222221211221121111111111111111111", "positions_angstrom": [[0.079, 10.281, 7.434], [7.674, 10.45, 15.099], [8.019, 5.295, 10.403], [0.941, 3.938, 9.652], [1.404, 2.57, 7.23], [6.698, 3.119, 8.924], [5.028, 10.358, 6.798], [2.867, 2.865, 5.12], [10.083, 4.404, 7.453], [9.795, 4.608, 5.842], [2.537, 8.238, 8.202], [9.439, 5.048, 11.17], [1.362, 2.436, 5.608], [8.775, 8.592, 11.786], [4.659, 0.13, 10.88], [9.0, 10.304, 5.274], [8.027, 6.869, 9.904], [5.268, 10.115, 8.377], [1.043, 3.939, 8.03], [8.203, 4.44, 5.491], [9.043, 9.08, 9.07], [6.655, 5.146, 11.258], [10.472, 2.613, 11.631], [0.992, 8.147, 10.285], [4.459, 1.349, 6.494], [1.92, 0.966, 10.708], [0.972, 0.906, 5.218], [4.699, 6.584, 11.489], [0.024, 10.211, 5.796], [1.286, 4.805, 12.24], [4.045, 9.175, 6.265], [9.171, 2.312, 16.38], [6.815, 3.069, 7.274], [0.403, 8.743, 5.275], [2.076, 5.134, 7.635], [9.358, 0.05, 8.486], [3.682, 5.298, 7.857], [0.218, 3.483, 5.081], [10.279, 6.094, 5.392], [7.656, 1.917, 5.155], [4.924, 5.095, 10.71], [0.04, 5.845, 14.38], [8.664, 0.669, 16.299], [8.04, 1.958, 19.056], [0.621, 7.326, 6.015], [3.847, 5.6, 9.432], [7.727, 3.075, 16.43], [5.847, 0.143, 9.826], [6.834, 9.392, 10.251], [2.228, 7.192, 5.804], [9.452, 9.558, 12.948], [4.264, 2.882, 5.966], [7.805, 0.562, 6.02], [8.265, 0.832, 7.565], [0.346, 1.138, 11.035], [5.44, 3.878, 9.534], [7.984, 4.066, 9.322], [6.435, 10.212, 6.016], [4.238, 3.925, 7.223], [1.452, 5.758, 13.587], [4.31, 6.599, 7.103], [4.251, 4.054, 11.806], [3.308, 7.849, 6.813], [0.284, 4.131, 11.161], [1.046, 8.075, 8.762], [9.917, 0.97, 9.677], [7.058, 3.302, 5.703], [8.146, 8.445, 10.312], [2.127, 7.19, 13.166], [5.545, 3.432, 5.086], [0.199, 7.421, 7.6], [10.47, 0.026, 12.128], [9.845, 7.108, 20.29], [5.239, 6.648, 15.002], [4.191, 3.766, 22.393], [0.309, 3.769, 23.867], [6.113, 1.962, 19.832], [0.939, 5.619, 19.657], [5.606, 5.521, 21.91], [3.076, 5.516, 22.105], [2.75, 0.264, 23.916], [6.625, 1.576, 9.545], [6.854, 2.015, 23.493], [4.709, 5.072, 18.806], [8.328, 5.516, 22.105], [6.855, 9.014, 23.493], [1.341, 3.237, 19.711], [2.01, 7.902, 16.312], [6.643, 4.324, 19.224], [8.0, 7.264, 23.917], [5.56, 3.769, 23.865], [5.603, 2.019, 21.908], [2.787, 1.763, 19.617], [1.606, 9.013, 23.495], [5.707, 1.41, 17.973], [9.369, 4.045, 20.256], [1.605, 5.515, 23.496], [4.192, 7.266, 22.394], [4.516, 8.759, 16.199], [2.558, 5.358, 14.748], [1.605, 2.015, 23.493], [0.309, 0.268, 23.866], [7.845, 6.475, 17.231], [9.442, 3.766, 22.393], [9.441, 7.267, 22.393], [0.308, 7.27, 23.869], [0.354, 2.019, 21.91], [3.641, 9.179, 13.641], [9.561, 0.262, 20.219], [8.082, 10.471, 18.487], [6.244, 7.649, 16.516], [3.078, 9.015, 22.105], [4.33, 7.541, 20.309], [5.761, 2.482, 16.367], [8.001, 0.264, 23.916], [4.322, 0.508, 20.238], [0.239, 8.967, 19.805], [4.32, 3.311, 20.084], [2.75, 7.262, 23.918], [3.077, 2.017, 22.104], [7.606, 8.891, 15.555], [8.327, 9.016, 22.105], [3.368, 7.541, 14.9], [2.751, 3.765, 23.919], [5.197, 6.901, 18.094], [9.441, 0.266, 22.392], [1.652, 10.493, 19.512], [8.222, 5.617, 19.053], [6.876, 10.465, 20.107], [4.19, 0.266, 22.392], [5.558, 0.27, 23.866], [0.356, 5.52, 21.911], [8.327, 2.017, 22.103], [5.558, 7.269, 23.869], [6.079, 8.447, 19.939], [0.355, 9.019, 21.909], [6.345, 0.85, 15.187], [10.102, 2.927, 15.22], [6.856, 5.515, 23.495], [5.606, 9.019, 21.91], [9.582, 9.136, 18.176], [10.201, 2.261, 17.659], [8.001, 3.765, 23.918], [10.032, 2.261, 19.659], [10.049, 7.53, 16.102], [6.6, 9.122, 18.05], [10.147, 8.776, 14.13], [4.721, 4.105, 17.099], [8.668, 4.39, 14.197], [8.296, 0.038, 13.605], [3.346, 8.468, 11.366], [3.886, 0.504, 14.433], [3.323, 2.389, 11.206], [3.288, 8.929, 18.221], [10.23, 5.493, 18.154], [4.024, 2.349, 15.202], [7.336, 7.052, 20.071], [2.148, 3.635, 16.506], [6.349, 5.439, 13.564], [2.901, 1.744, 17.733], [2.67, 5.21, 18.606], [1.597, 7.59, 19.261]]}, "structure_after_r2SCAN": {"cell_angstrom": [10.5, 10.5, 29.0], "elements": "O Si Si O O Si Si O O Si O O Si O O O O O Si O O O O O O O O O Si O O Si O O O Si Si O O O Si O O O Si O O Si O O Si Si Si O Si O O O O Si O O Si Si Si O Si Si O O O O O O Hf O Hf Hf O O O O Hf Hf O Hf O O O O O O Hf Hf O O Hf Hf O O Hf O O Hf Hf O O O O Hf Hf O O Hf O O Hf O O O O O Hf O O Hf O Hf O Hf O O O O Hf O O O Hf O O O O Hf Ac O O O Hg O Ac Hg Hg Ac O O O Ac Hg O O O", "tags": "011101000001011010001111010101010000000011110111101000111001010111011001112211222121221112221211221122122221111211211122121212111222221211221121111111111111111111", "positions_angstrom": [[0.079, 10.281, 7.434], [7.509, 10.414, 14.81], [8.267, 5.233, 10.527], [1.073, 3.775, 9.613], [1.404, 2.57, 7.23], [6.821, 3.207, 8.923], [5.028, 10.358, 6.798], [2.867, 2.865, 5.12], [10.083, 4.404, 7.453], [9.795, 4.608, 5.842], [2.537, 8.238, 8.202], [9.792, 5.145, 11.004], [1.362, 2.436, 5.608], [8.756, 8.527, 11.724], [4.699, 0.187, 10.885], [9.0, 10.304, 5.274], [8.01, 6.771, 9.986], [5.268, 10.115, 8.377], [1.043, 3.939, 8.03], [8.203, 4.44, 5.491], [9.003, 9.055, 9.014], [7.354, 4.793, 11.767], [10.471, 2.604, 11.592], [0.944, 8.314, 10.255], [4.459, 1.349, 6.494], [1.909, 0.938, 10.675], [0.972, 0.906, 5.218], [5.139, 6.584, 11.237], [0.024, 10.211, 5.796], [1.512, 4.617, 12.139], [4.045, 9.175, 6.265], [9.051, 2.222, 15.976], [6.815, 3.069, 7.274], [0.403, 8.743, 5.275], [2.076, 5.134, 7.635], [9.358, 0.05, 8.486], [3.682, 5.298, 7.857], [0.218, 3.483, 5.081], [10.279, 6.094, 5.392], [7.656, 1.917, 5.155], [4.727, 5.141, 10.528], [-0.053, 5.804, 13.94], [8.475, 0.641, 16.02], [7.964, 1.942, 18.683], [0.621, 7.326, 6.015], [3.635, 5.542, 9.448], [7.661, 3.135, 15.786], [5.861, 0.182, 9.81], [6.842, 9.402, 10.188], [2.228, 7.192, 5.804], [9.412, 9.539, 12.854], [4.264, 2.882, 5.966], [7.805, 0.562, 6.02], [8.265, 0.832, 7.565], [0.336, 1.121, 11.011], [5.778, 4.376, 9.376], [8.182, 3.954, 9.466], [6.435, 10.212, 6.016], [4.238, 3.925, 7.223], [1.483, 5.699, 13.373], [4.31, 6.599, 7.103], [4.355, 4.018, 11.589], [3.308, 7.849, 6.813], [0.444, 4.051, 11.092], [1.038, 8.094, 8.748], [9.899, 0.976, 9.659], [7.058, 3.302, 5.703], [8.129, 8.4, 10.267], [2.179, 7.066, 12.827], [5.545, 3.432, 5.086], [0.199, 7.421, 7.6], [10.446, -0.006, 12.053], [9.665, 6.994, 19.903], [5.293, 6.58, 14.644], [4.042, 3.669, 22.038], [0.16, 3.671, 23.512], [6.035, 1.962, 19.516], [0.828, 5.594, 19.338], [5.457, 5.424, 21.555], [2.928, 5.418, 21.75], [2.602, 0.167, 23.561], [6.495, 1.71, 9.546], [6.705, 1.918, 23.138], [4.616, 5.066, 18.622], [8.179, 5.419, 21.75], [6.706, 8.917, 23.138], [1.262, 3.102, 19.204], [1.91, 7.98, 15.965], [6.572, 4.255, 18.963], [7.851, 7.167, 23.562], [5.411, 3.672, 23.51], [5.455, 1.921, 21.553], [2.69, 1.616, 19.312], [1.457, 8.916, 23.14], [5.744, 1.349, 17.624], [9.302, 3.971, 19.899], [1.456, 5.417, 23.141], [4.043, 7.169, 22.039], [4.472, 8.658, 15.861], [2.452, 5.422, 14.656], [1.456, 1.918, 23.138], [0.16, 0.171, 23.512], [7.767, 6.392, 16.966], [9.294, 3.668, 22.038], [9.292, 7.17, 22.038], [0.16, 7.173, 23.514], [0.206, 1.922, 21.555], [3.495, 9.162, 13.404], [9.408, 0.202, 19.864], [7.91, 10.451, 18.166], [6.209, 7.59, 16.28], [2.929, 8.918, 21.75], [4.226, 7.394, 19.939], [5.632, 2.476, 16.067], [7.852, 0.167, 23.561], [4.189, 0.356, 19.891], [0.07, 8.927, 19.463], [4.21, 3.212, 19.752], [2.601, 7.165, 23.563], [2.928, 1.92, 21.749], [7.465, 8.855, 15.232], [8.178, 8.919, 21.75], [3.289, 7.526, 14.673], [2.602, 3.668, 23.564], [5.051, 6.79, 17.69], [9.292, 0.169, 22.037], [1.469, 10.432, 19.215], [8.154, 5.558, 18.814], [6.749, 10.462, 19.804], [4.041, 0.169, 22.037], [5.41, 0.173, 23.511], [0.207, 5.423, 21.556], [8.178, 1.92, 21.748], [5.41, 7.172, 23.514], [5.946, 8.413, 19.641], [0.207, 8.922, 21.554], [6.19, 0.815, 14.86], [10.019, 2.623, 14.734], [6.707, 5.417, 23.14], [5.457, 8.922, 21.555], [9.4, 9.092, 17.834], [10.067, 2.291, 17.247], [7.852, 3.667, 23.563], [9.937, 2.188, 19.289], [9.97, 7.458, 15.986], [6.455, 9.054, 17.753], [10.089, 8.77, 14.033], [4.619, 4.014, 16.919], [8.945, 4.267, 13.825], [8.197, 0.034, 13.352], [3.35, 8.539, 11.173], [3.827, 0.491, 14.16], [3.291, 2.362, 11.16], [3.188, 8.921, 17.91], [10.184, 5.398, 17.795], [3.946, 2.348, 14.909], [7.15, 6.976, 19.756], [2.055, 3.53, 16.441], [6.28, 5.694, 13.195], [2.897, 1.514, 17.43], [2.596, 5.19, 18.382], [1.4, 7.56, 18.852]]}, "run_times": ["melt and quench of 2 cells with the learned potential PET-MAD, 64 runs (162 atoms): 2,187 to 12,971 s each on 4 vCPUs (AMD EPYC, Intel Xeon).", "r²SCAN relaxation, 117 runs (162 atoms): 395 to 4,771 s each on 16 vCPUs (AMD EPYC, Intel Xeon).", "HSE06 single point (162 atoms): 1,364 s on 16 vCPUs (AMD EPYC)."]}